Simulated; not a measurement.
{"material": "amorphous SiO₂/largely crystalline HfO₂ with an oxide layer of 75% V and 25% Y", "family": "dipole layers between amorphous silica and largely crystalline hafnia", "design": {"dopant": "V", "codopant": "Y", "share": 25}, "added_cations_1e14_per_cm2": {"V": 5.44, "Y": 1.81}, "method": "Learned potentials made this structure. NEP89 quenched the two films, and PET-MAD relaxed them, and then, with every mass set to 25 u, melted the middle of the stack at 5000 K, held it at 3200 K for 4.5 ps, cooled it to 1400 K in 9 ps and then to 100 K, and relaxed it. r²SCAN at 500 eV (PAW, Γ point, dipole correction) then relaxed it for up to 12 steps, towards 0.12 eV/Å. Atoms tagged 0 stayed where the potentials put them, and those tagged 2 moved as one body. The undoped stacks' and crystalline oxides' values were calculated beforehand in the DFT code, with the same PAW files. A threshold shift is the vacuum step of a blank, which is the same stack with a layer of HfO₂, less this stack's.", "check_against_measurements": "This method missed its check: for six elements, differences between mean shifts were 0.32 V off, where 0.25 was allowed and predicting no change gives 0.44. That supports a large change's direction, and not its size. The other quantities are unchecked. No measured shift was compared for V. Measured with Y alone, in other stacks: −0.14 V for 0.1 nm of its oxide, and −0.22 V for 0.7 nm (Zheng et al., IEEE Transactions on Electron Devices, 2022).", "limits": "There is no silicon channel, gate metal or fixed charge, and the layer was put at the interface by hand. The potentials have no explicit long-range electrostatics. PET-MAD's energies favour large dipoles more than r²SCAN's do, so it probably exaggerates differences between layers. The slab's free faces can set its gap. The melt's height is fixed by an assumed volume for each oxide, which the added thickness mostly repeats.", "note": "This is one small glass. Its step scatters from glass to glass by 0.6 to 1.2 V, depending on the layer, so only the mean of many is a prediction. A state's shares are as the DFT code divides it among the atoms, and another division would give other shares.", "zero_of_the_shifts": "The blank only adds HfO₂ to HfO₂, which should shift nothing, yet its vacuum step lies 0.26 ± 0.05 V from that of the stack with no layer, for an unknown cause. So the zero of these shifts is unsure by about that much, and those from the blank were mostly more negative than the measured ones.", "threshold_shift_of_all_cells_V": {"mean": -0.318, "standard_error": 0.074, "cells": 126, "mean_from_the_stack_with_no_layer": -0.05}, "r2SCAN": {"vacuum_step_hafnia_less_silica_eV": -0.133, "slab_gap_eV": 1.911, "highest_filled_state_shares": {"Si": 0.0, "O": 0.93, "Hf": 0.07, "Y": 0.0, "V": 0.0}, "lowest_empty_state_shares": {"Si": 0.01, "O": 0.24, "Hf": 0.0, "Y": 0.01, "V": 0.74}, "threshold_shift_V": -1.494, "largest_force_left_eV_per_angstrom": 0.352, "dopants": {"V": {"effective_coordination_number": 3.69, "oxygen_bond_angstrom": 1.712, "share_of_its_oxygens_on_Si": 0.29, "share_of_its_oxygens_on_Hf": 0.33}, "Y": {"effective_coordination_number": 5.03, "oxygen_bond_angstrom": 2.232, "share_of_its_oxygens_on_Si": 0.18, "share_of_its_oxygens_on_Hf": 0.55}}, "Si_O_Si_bridges": 44, "oxygens_on_one_Si": 8, "O_O_bonds": 0}, "structure_from_the_learned_potentials": {"cell_angstrom": [10.5, 10.5, 30.0], "elements": "Si Si O O Si O O Si O Si Si Si O O O O Si Si O O O O Si O O O O O Si O Si O O O O O Si O Si O Si O O O O O O O O O Si O Si Si Si Si O Si O O O O O Si Si O O O O O O Si O O O O O O Hf O O O O O Hf O O Hf O Hf O O Hf O O O Hf Hf O Hf Hf O O Hf O O O O Hf Hf O Hf Hf Hf O O O O Hf O O O O O O O Hf O Hf Hf O O Hf O O O O Hf Hf Hf O Hf O O O Y V O V O O O O O V O V O Y O V V O O O O O O O O", "tags": "10011110111001011101001010100101101010011100011111101000111000010011101011221221211222222111112112122221121222212121111222111111212221212121112211111111111111111111111111", "positions_angstrom": [[4.746, 6.357, 10.13], [10.06, 7.42, 6.37], [2.42, 7.739, 7.508], [5.638, 9.508, 10.071], [7.614, 2.581, 11.424], [0.474, 3.446, 9.424], [3.811, 7.585, 9.562], [6.4, 3.985, 6.916], [4.702, 1.262, 10.79], [3.471, 0.596, 11.638], [6.962, 1.478, 14.104], [7.18, 6.887, 6.063], [9.618, 8.591, 7.422], [3.098, 1.313, 13.028], [2.889, 2.609, 8.432], [0.437, 9.54, 9.777], [10.016, 4.098, 10.538], [7.33, 4.867, 9.604], [6.654, 5.325, 5.974], [8.871, 5.124, 9.984], [2.307, 5.9, 5.712], [6.117, 7.909, 5.333], [8.07, 9.405, 13.012], [0.992, 3.598, 6.906], [4.163, 4.825, 9.964], [8.722, 7.001, 5.504], [10.124, 7.357, 10.67], [6.251, 1.048, 8.48], [8.091, 9.01, 7.786], [4.965, 7.148, 11.635], [3.432, 8.661, 8.358], [2.175, 0.649, 10.684], [5.379, 8.186, 14.543], [0.709, 1.144, 8.354], [6.778, 3.712, 10.609], [4.889, 4.062, 7.486], [0.367, 6.546, 11.886], [2.571, 5.163, 8.187], [4.986, 8.916, 5.958], [1.822, 7.039, 12.309], [1.51, 0.108, 9.306], [9.216, 9.424, 11.881], [0.806, 8.001, 5.466], [0.138, 6.085, 7.13], [6.625, 2.439, 6.335], [7.971, 4.873, 14.564], [7.308, 1.107, 10.797], [7.942, 7.006, 16.138], [9.198, 2.908, 11.309], [6.313, 6.149, 9.688], [5.329, 8.786, 11.502], [2.778, 10.134, 8.351], [9.611, 8.864, 10.397], [1.266, 2.675, 8.241], [3.678, 4.028, 8.552], [6.469, 0.862, 6.855], [6.64, 9.099, 12.332], [7.784, 3.789, 15.83], [10.12, 6.06, 15.635], [7.447, 4.266, 8.115], [7.717, 10.283, 6.799], [4.834, 8.659, 7.564], [3.55, 8.438, 5.271], [5.987, 0.614, 10.006], [1.484, 5.181, 6.961], [7.299, 7.582, 7.549], [0.47, 4.974, 11.48], [8.317, 9.189, 9.415], [7.042, 2.579, 12.923], [5.354, 0.035, 5.93], [5.508, 0.761, 14.178], [2.321, 7.546, 5.893], [7.511, 6.244, 18.96], [2.558, 2.74, 19.114], [3.587, 4.459, 24.678], [6.032, 7.953, 24.725], [8.075, 0.95, 21.006], [6.352, 6.201, 22.913], [7.469, 0.953, 23.193], [7.051, 4.553, 17.049], [3.631, 6.198, 22.717], [7.719, 2.76, 19.089], [2.51, 0.91, 20.997], [8.886, 9.701, 22.716], [7.469, 4.452, 23.199], [8.84, 7.954, 24.674], [3.586, 0.954, 24.668], [2.22, 7.95, 23.195], [6.027, 0.949, 24.718], [6.396, 4.297, 19.137], [7.828, 9.536, 19.025], [9.282, 3.662, 16.454], [9.002, 9.564, 20.646], [10.272, 7.857, 20.914], [8.834, 0.955, 24.67], [7.212, 2.337, 15.446], [1.464, 0.982, 19.068], [10.134, 6.201, 24.302], [2.496, 8.052, 21.042], [2.22, 4.452, 23.199], [4.885, 9.699, 24.297], [6.351, 2.703, 22.911], [1.106, 9.702, 22.915], [6.479, 8.064, 19.234], [4.097, 5.993, 15.498], [6.031, 4.448, 24.729], [1.763, 7.769, 14.994], [8.879, 2.706, 22.717], [4.883, 6.2, 24.305], [2.217, 0.953, 23.198], [3.63, 2.709, 22.719], [9.113, 6.15, 20.571], [7.472, 7.951, 23.199], [3.952, 2.672, 20.569], [1.101, 6.201, 22.908], [0.112, 10.037, 19.627], [3.003, 7.64, 17.392], [7.685, 7.908, 21.026], [1.138, 4.234, 19.545], [8.838, 4.459, 24.675], [3.633, 9.699, 22.713], [1.1, 2.702, 22.908], [9.517, 4.592, 19.051], [4.964, 7.682, 20.507], [2.533, 4.346, 21.111], [0.173, 2.304, 19.88], [9.046, 5.746, 17.491], [5.758, 7.616, 17.166], [10.133, 9.7, 24.304], [3.654, 6.116, 20.598], [0.782, 7.949, 24.725], [0.776, 0.953, 24.726], [4.882, 2.702, 24.304], [5.055, 0.934, 20.852], [0.781, 4.449, 24.725], [7.646, 4.554, 21.019], [3.59, 7.952, 24.667], [1.127, 8.13, 19.397], [10.131, 2.702, 24.302], [3.892, 9.712, 20.543], [4.587, 5.57, 18.394], [8.988, 2.965, 20.618], [6.356, 9.7, 22.905], [8.88, 6.203, 22.716], [9.742, 6.566, 13.097], [6.512, 0.926, 19.198], [3.815, 0.941, 14.643], [5.202, 2.702, 18.91], [0.558, 3.104, 16.447], [0.761, 9.058, 17.113], [8.149, 8.263, 14.183], [10.026, 7.066, 18.565], [2.556, 9.719, 18.995], [1.153, 4.369, 17.446], [4.35, 6.573, 17.037], [0.903, 1.555, 17.187], [6.697, 8.32, 15.596], [1.119, 3.181, 14.962], [3.43, 7.32, 13.662], [3.708, 2.145, 15.627], [8.891, 6.413, 14.61], [2.118, 8.746, 16.285], [1.96, 6.17, 19.434], [10.352, 4.614, 21.194], [8.057, 0.338, 13.763], [5.008, 4.545, 20.672], [6.868, 9.804, 16.157], [3.098, 10.006, 15.43], [3.96, 9.522, 12.069], [5.23, 9.647, 18.987]]}, "structure_after_r2SCAN": {"cell_angstrom": [10.5, 10.5, 30.0], "elements": "Si Si O O Si O O Si O Si Si Si O O O O Si Si O O O O Si O O O O O Si O Si O O O O O Si O Si O Si O O O O O O O O O Si O Si Si Si Si O Si O O O O O Si Si O O O O O O Si O O O O O O Hf O O O O O Hf O O Hf O Hf O O Hf O O O Hf Hf O Hf Hf O O Hf O O O O Hf Hf O Hf Hf Hf O O O O Hf O O O O O O O Hf O Hf Hf O O Hf O O O O Hf Hf Hf O Hf O O O Y V O V O O O O O V O V O Y O V V O O O O O O O O", "tags": "10011110111001011101001010100101101010011100011111101000111000010011101011221221211222222111112112122221121222212121111222111111212221212121112211111111111111111111111111", "positions_angstrom": [[4.754, 6.368, 10.14], [10.06, 7.42, 6.37], [2.42, 7.739, 7.508], [5.643, 9.515, 10.064], [7.612, 2.61, 11.426], [0.498, 3.462, 9.428], [3.812, 7.582, 9.554], [6.4, 3.985, 6.916], [4.692, 1.272, 10.79], [3.471, 0.615, 11.674], [7.011, 1.598, 14.15], [7.18, 6.887, 6.063], [9.618, 8.591, 7.422], [3.132, 1.345, 13.058], [2.889, 2.609, 8.432], [0.426, 9.582, 9.782], [10.021, 4.114, 10.53], [7.336, 4.882, 9.602], [6.654, 5.325, 5.974], [8.883, 5.141, 9.954], [2.307, 5.9, 5.712], [6.117, 7.909, 5.333], [8.046, 9.482, 13.011], [0.992, 3.598, 6.906], [4.165, 4.834, 9.956], [8.722, 7.001, 5.504], [10.172, 7.396, 10.639], [6.251, 1.048, 8.48], [8.091, 9.01, 7.786], [4.973, 7.171, 11.63], [3.432, 8.661, 8.358], [2.18, 0.672, 10.697], [5.404, 8.259, 14.566], [0.709, 1.144, 8.354], [6.781, 3.734, 10.601], [4.889, 4.062, 7.486], [0.288, 6.568, 11.921], [2.571, 5.163, 8.187], [4.986, 8.916, 5.958], [1.666, 7.063, 12.548], [1.52, 0.126, 9.323], [9.189, 9.456, 11.873], [0.806, 8.001, 5.466], [0.138, 6.085, 7.13], [6.625, 2.439, 6.335], [7.893, 4.99, 14.598], [7.291, 1.137, 10.804], [7.953, 7.095, 16.158], [9.199, 2.918, 11.277], [6.312, 6.158, 9.672], [5.314, 8.812, 11.508], [2.778, 10.134, 8.351], [9.611, 8.89, 10.404], [1.266, 2.675, 8.241], [3.678, 4.028, 8.552], [6.469, 0.862, 6.855], [6.608, 9.177, 12.34], [7.744, 3.966, 15.913], [10.164, 6.254, 15.436], [7.447, 4.266, 8.115], [7.717, 10.283, 6.799], [4.834, 8.659, 7.564], [3.55, 8.438, 5.271], [5.978, 0.623, 10.014], [1.484, 5.181, 6.961], [7.299, 7.582, 7.549], [0.447, 5.007, 11.483], [8.319, 9.196, 9.407], [7.065, 2.66, 12.928], [5.354, 0.035, 5.93], [5.528, 0.94, 14.28], [2.321, 7.546, 5.893], [7.671, 6.53, 18.936], [2.598, 3.022, 19.139], [3.614, 4.698, 24.724], [6.059, 8.193, 24.772], [8.14, 1.186, 21.034], [6.379, 6.441, 22.96], [7.496, 1.193, 23.24], [6.866, 4.651, 17.056], [3.658, 6.438, 22.764], [7.797, 3.03, 19.111], [2.535, 1.154, 21.0], [8.913, 9.94, 22.763], [7.497, 4.692, 23.246], [8.867, 8.193, 24.721], [3.613, 1.194, 24.715], [2.248, 8.19, 23.242], [6.054, 1.188, 24.765], [6.439, 4.527, 19.123], [7.892, 9.756, 19.074], [9.257, 3.95, 16.522], [9.072, 9.784, 20.672], [10.273, 8.012, 20.736], [8.861, 1.195, 24.716], [7.351, 2.458, 15.469], [1.497, 1.264, 19.093], [10.161, 6.441, 24.349], [2.522, 8.339, 21.052], [2.248, 4.692, 23.246], [4.912, 9.939, 24.343], [6.378, 2.943, 22.958], [1.133, 9.942, 22.962], [6.532, 8.294, 19.273], [3.945, 6.195, 15.645], [6.058, 4.688, 24.775], [2.487, 8.878, 14.904], [8.906, 2.946, 22.764], [4.91, 6.439, 24.351], [2.244, 1.193, 23.244], [3.657, 2.949, 22.765], [9.079, 6.341, 20.691], [7.499, 8.19, 23.245], [3.986, 2.933, 20.612], [1.129, 6.44, 22.954], [0.194, 10.27, 19.653], [2.976, 8.017, 17.459], [7.707, 8.149, 21.081], [1.168, 4.502, 19.611], [8.865, 4.698, 24.721], [3.661, 9.938, 22.759], [1.128, 2.941, 22.954], [9.616, 4.997, 19.12], [5.003, 7.929, 20.54], [2.567, 4.586, 21.161], [0.197, 2.569, 19.906], [9.289, 6.09, 17.474], [5.745, 7.806, 17.221], [10.16, 9.94, 24.351], [3.695, 6.364, 20.654], [0.809, 8.189, 24.771], [0.804, 1.193, 24.773], [4.91, 2.941, 24.35], [5.09, 1.18, 20.904], [0.808, 4.689, 24.772], [7.661, 4.779, 21.055], [3.617, 8.192, 24.714], [1.235, 8.378, 19.333], [10.159, 2.942, 24.348], [3.934, 9.969, 20.572], [4.523, 5.861, 18.485], [9.025, 3.186, 20.685], [6.384, 9.94, 22.952], [8.907, 6.443, 22.763], [9.495, 6.577, 12.942], [6.578, 1.171, 19.272], [3.911, 1.508, 14.693], [5.258, 2.935, 18.973], [0.549, 3.439, 16.476], [0.97, 9.786, 16.855], [8.139, 8.354, 14.185], [10.356, 7.52, 18.116], [2.641, 10.023, 18.926], [1.092, 4.738, 17.476], [4.252, 6.865, 17.141], [0.887, 1.948, 17.251], [6.7, 8.409, 15.639], [1.178, 3.478, 15.009], [3.41, 7.354, 13.765], [4.095, 3.03, 15.048], [8.818, 6.51, 14.553], [2.496, 9.543, 16.455], [1.992, 6.411, 19.504], [10.37, 4.814, 21.28], [8.05, 0.422, 13.744], [5.044, 4.8, 20.692], [6.911, 9.908, 16.135], [3.317, 11.131, 16.121], [3.938, 9.54, 12.037], [5.298, 9.896, 19.032]]}, "run_times": ["melt and quench of 2 cells with the learned potential PET-MAD, 64 runs (170 atoms): 2,615 to 6,395 s each on 4 vCPUs (AMD EPYC, Intel Xeon).", "r²SCAN relaxation, 128 runs (170 atoms): 99 to 728 s each on 16 vCPUs (AMD EPYC, Intel Xeon).", "HSE06 single point, 4 runs (170 atoms): 606 to 1,028 s each on 16 vCPUs (AMD EPYC, Intel Xeon)."]}